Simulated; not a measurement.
{"formula": "Al2O3", "space_group": "R-3c", "property": "the gap in a hybrid whose share of exact exchange follows the crystal's screening", "method": {"name": "a dielectric-dependent hybrid, starting from the crystal as relaxed in r²SCAN", "program": "dft", "run_in": "DD-r²SCANH", "in_general": "DD-r²SCANH is r²SCAN with a share 1/ε∞ of exact exchange at every range. Elements beyond Ni bring spin–orbit coupling, except beside some lanthanides. Zero-point motion, narrowing wide gaps by up to 1 eV, is omitted. Allowing for both, over 39 solids (Riemelmoser et al., 2026, Nat. Commun. 17, 8323) its mean error was 0.1 eV for gaps under 4.5 eV and 0.4 above. HSE06 rivals it only below 2 eV. The DFT code gives the permittivity and the levels, and our own scripts find the band edges among them.", "caveats": ["This hybrid has no fitted number, but its authors chose r²SCAN as its base by agreement with measured band gaps, and this crystal may have been among those compared."]}, "notes": ["The DFT code calculated the crystal as relaxed in r²SCAN, with no atom moved, in the dielectric-dependent hybrid DD-r²SCANH, which here is r²SCAN with 32.7% exact exchange at every range."], "structure": {"cell": {"a": 4.759, "c": 12.995}, "sites": [["Al", "12c", 0, 0, 0.1481], ["O", "18e", 0.3064, 0, 0.25]], "relaxed_in": "r²SCAN", "starting_structure": "a measured one from the Crystallography Open Database"}, "values": {"band_gap_by_DD-r²SCANH_in_eV": 10.18, "excess_of_the_least_direct_gap_over_the_band_gap_by_DD-r²SCANH_in_eV": 0, "electronic_permittivity_by_r²SCAN": 3.06}, "notes_on_the_results": {"notes": ["That share is the inverse of the electronic permittivity, which by perturbation theory in r²SCAN is 3.06, the mean of the principal values 3.04, 3.07 and 3.07.", "Band gap in DD-r²SCANH, without spin–orbit coupling: 10.18 eV, direct, at Γ.", "DD-r²SCANH tends to overestimate gaps over 10 eV. In four solids to which it gives 13 to 23 eV, it lies 0.2 to 1.7 eV above the measured gaps, or 0.2 to 1.5 with zero-point motion allowed for (Riemelmoser et al., 2026, Nat. Commun. 17, 8323)."]}, "run_times": {"this_calculation": ["r²SCAN DFPT permittivity and Born charges with their ground state (10 atoms, 100 k-points, 144-point k-mesh for the field's response in a reduced basis): 3.5 min on 4 vCPUs (Intel Xeon).", "r²SCAN-based global hybrid single point with band energies (10 atoms, 4×4×4 k-mesh, bands at 1 k-point): 11 s on 16 vCPUs (Intel Xeon).", "Together these used 17 vCPU-minutes."]}}